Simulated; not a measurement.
{"formula": "LiCo2Ge", "space_group": "Fm-3m", "property": "surface energy and work function", "of": {"face": "(1 1 1)", "termination": "half a plane of Li, with Co at 0.80 Å beneath it as cut"}, "method": {"name": "r²SCAN on a slab", "program": "dft", "known_error": "In our r²SCAN tests on four faces of Fe and Ni, work functions were 0.25 to 1.0 eV too low, and Fe's mean surface energy matched measurement; other magnets' are untested."}, "notes": ["The surface stress is rough: in our test on one face of a metal, it went from 0.8 to 1.9 N/m with the mesh and the thickness.", "The moments are sizes, for each element's outermost atoms, however deep those lie. Each is within a sphere whose radius is about 0.4 of its atom's shortest bond, so a change in that bond at the face changes the value by that alone.", "The cut leaves half of one plane on each side, and a face that ends in a whole plane can have very different values.", "The cut breaks 29.8 Li–Co (2.41 to 2.42 Å), 22.4 Co–Co (2.77 Å), 22.4 Li–Ge (2.78 Å) and 14.9 Co–Ge (2.40 Å) bonds per nm², for the two new faces together.", "The slab is bare and stoichiometric. A learned potential (PET-OMat) chose its cut and starting positions, from which r²SCAN relaxed it. A reconstruction may have been missed, and no other thickness was tried.", "The remaining notes are on the crystal's structure and ground state.", "r²SCAN puts the magnetic metals Cr, Fe and Co too low in energy beside many of their compounds, so one that has been made can seem unstable, most of all where that element is among its competing phases."], "caution": "Some of these results are doubtful; see the notes after them.", "values": {"surface_energy_J_per_m2": 1.6, "work_function_eV": 2.84, "tensile_surface_stress_averaged_over_directions_N_per_m": -1.7, "outer_atoms_move_out_from_slab_middle_A": {"Li": 0.27}, "moment_within_spheres_of_topmost_atoms_μB": {"Co": {"least": 1.37, "greatest": 1.72}}, "their_moment_within_spheres_in_the_crystal_μB": {"Co": 0.6}}, "structure": {"cell": {"a": 5.564}, "sites": [["Li", "4a", 0, 0, 0], ["Co", "8c", 0.25, 0.25, 0.25], ["Ge", "4b", 0.5, 0.5, 0.5]], "relaxed_in": "r²SCAN", "starting_structure": "a measured one from the Crystallography Open Database", "slab": {"atoms": 32, "thickness_A": 12.9, "surface_cell": {"a": 3.93, "b": 6.81, "gamma": 90.0}}}, "ground_state": {"method": "r²SCAN", "program": "dft", "energy_above_hull_meV_per_atom": 95, "magnetic_order": "antiferromagnetic"}, "notes_on_the_results": {"notes": ["Those differ slightly, which adds to the error of any difference between the runs, and can by itself fail a check.", "The slab was started in the crystal's magnetic order, and no other was tried, but the spins of some Co atoms near a face turned over.", "Another cut of this face, which the learned potential puts about as low or lower, wasn't calculated to the end or failed a check.", "The remaining notes are on the crystal's structure and ground state.", "Its volume ends 6% smaller than in the measured structure from which it began, which is beyond the usual error.", "DFT often gives a metal weak moments that the real one lacks, so this one's may not be real."]}, "run_times": {"this_property": ["The learned potential PET-OMat, first guess at the structure, which DFT may not use (8 atoms): 12 s on 4 vCPUs (Intel Xeon).", "The learned potential PET-OMat, screening and relaxations of candidate slabs, 4 runs (at most 96 atoms): from 30 s (1 face) to 2.0 min (7 faces) on 16 vCPUs (AMD EPYC), summing to 3.6 min.", "r²SCAN relaxation in a fixed cell, 2 runs (spin-polarised, cell with vacuum): 1.9 min (48 atoms, 36 k-points, 5 steps) and 4.7 min (32 atoms, 50 k-points, 9 steps) on 16 vCPUs (Intel Xeon).", "r²SCAN single point, 8 runs (spin-polarised): from 22 s (8 atoms, 2,156 k-points) to 4.9 min (32 atoms, 98 k-points, cell with vacuum) on 16 vCPUs (Intel Xeon), summing to 15 min.", "r²SCAN relaxation in a fixed cell, 2 runs (spin-polarised, cell with vacuum, 4 steps): 81 s (16 atoms, 100 k-points) and 19 min (32 atoms, 60 k-points) on 16 vCPUs.", "Together these used 12 vCPU-hours.", "These runs were for 4 cuts of its faces together."]}}